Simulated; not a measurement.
{"formula": "MnInGaO4", "space_group": "Imma", "property": "magnetocrystalline anisotropy and orbital moments", "method": {"name": "r²SCAN with spin–orbit coupling, in the projected form, by second variation, without the spins' canting", "program": "dft", "known_error": "On insulators with first-row d³ or high-spin d⁵ ions in our tests, it missed the measured anisotropy by up to 0.35 meV per magnetic atom. On eight of those in the DFT code, second variation missed by up to 0.13 meV, which was half of that crystal's measured value, and gave the wrong sign for one with a tiny anisotropy. r²SCAN has no unique form for spins that can tilt. On 60 random magnets with small cells, in the DFT code but with older PAW data and coarser k-meshes, the spin–orbit part in its multicollinear form, which we trust less, differed from the projected form's by a median of 21%, and had the other sign for 6."}, "notes": ["The anisotropy is for 0 K, and includes the dipolar energy.", "The remaining notes are on the crystal's structure and ground state.", "In our tests on oxides of divalent Mn or Ni, the gap in r²SCAN with a U was mostly too narrow, by up to 1.8 eV.", "r²SCAN+U can choose the wrong magnetic order, or give one to a crystal that really has none."], "caution": "Some of these results are doubtful; see the notes after them.", "values": {"anisotropy_constant_MJ_per_m3": 0.013, "anisotropy_energy_meV_per_magnetic_atom": 0.0067, "easy_axis": "c", "hard_axis": "a", "direction_is_clear_of_the_known_error": false}, "structure": {"cell": {"a": 6.041, "b": 6.292, "c": 8.705}, "sites": [["Mn", "4c", 0.25, 0.25, 0.25], ["In", "4a", 0, 0, 0], ["Ga", "4e", 0, 0.25, 0.633], ["O", "8h", 0, -0.001, 0.2484], ["O", "8i", 0.2494, 0.25, 0.9986]], "relaxed_in": "r²SCAN+U (U = 1.7 eV on Mn)", "starting_structure": "a calculated one from the Alexandria database"}, "ground_state": {"method": "r²SCAN+U", "program": "dft", "energy_above_hull_meV_per_atom": 52, "magnetic_order": "antiferromagnetic"}, "notes_on_the_results": {"notes": ["In the calculated order, spins are opposed in all of the Mn–Mn pairs at 3.02 Å. The real crystal's pattern can be another.", "Spin–orbit coupling is added to the collinear state by second variation. In r²SCAN the spin moments within atomic spheres are Mn ±4.20 μB. This calculation leaves out the U, so its moments and gap differ from the ground state's.", "The easiest direction comes out as c. Spins along b cost 0.0067 meV per magnetic atom more, and along a, the hardest, 0.1485. The barrier between the first two is K = 0.0130 MJ/m³, to within about 0.0007 from the k-points and their smearing. K is less than semilocal functionals usually miss by in an insulator, so which direction is easier isn't settled.", "In meV per magnetic atom, the energy along b less that along c is made of +0.0010 from spin–orbit coupling in second variation and +0.0057 from the dipolar fields between the atoms (without a sample's shape). Half the change in each element's spin–orbit energy is Mn +0.0045, In −0.0018, Ga −0.0023, O +0.0003. That splits what two elements cause together equally between them, and would add up to the first part if second order were exact.", "Orbital moments projected on orthogonalised (Löwdin) atomic orbitals are all under 0.002 μB.", "The elements' parts nearly cancel, so second variation may be far off a self-consistent result.", "The dipolar part is summed over the spin density of the run without spin–orbit coupling. It leaves out each atom's field on itself, taking an atom to be all the points that lie nearest to it. With touching spheres as the atoms, it would be +0.0081 meV per magnetic atom, in place of +0.0057.", "In its projected form, r²SCAN sees the spin density only along the direction that is being tested, so a tilt of the spins away from that direction has no exchange field. Symmetry lets the spins cant when they lie along some of these directions. The projected form leaves out the energy of that canting, which can exceed the whole anisotropy, and reverse its sign. Second variation in the multicollinear form, which includes canting but can also give an ion a false anisotropy, above all one of spin ½, would make the whole energy along b less that along c +0.0059 meV per magnetic atom, in place of +0.0067.", "The finest k-mesh has 864 points, with a smearing of 0.1 eV. The directions are compared by their free energies at that smearing. The PAW data and the cutoff, of 594 eV, are the defaults of the DFT code."]}, "run_times": {"this_property": ["r²SCAN single point, 2 runs (28 atoms, spin-polarised): 14 s (54 k-points) and 23 s (108 k-points) on 8 vCPUs (Intel Xeon).", "NumPy and SciPy, dipolar sum over the spin density: 8 s on 8 vCPUs (Intel Xeon).", "r²SCAN single point with force-theorem magnetic anisotropy, continued from the converged state, 2 runs (28 atoms, 108 k-points, 864-point k-mesh for the non-self-consistent bands, spin-polarised): 6.2 to 12 min each on 8 vCPUs (Intel Xeon).", "Together these used 2.5 vCPU-hours."]}}